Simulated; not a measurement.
{"formula": "BaMn(CO3)2", "space_group": "R-3", "property": "surface energy and band edges", "of": {"face": "(1 1 -2 6)", "termination": "O (out of BaMnO2), with C (out of CO) at 0.89 Å, O (out of CO) at 1.11 Å, O at 1.63 Å, BaMnO (out of BaMnO2) at 1.93 Å and O at 2.25 Å beneath it as cut"}, "method": {"name": "r²SCAN+U (U = 1.7 eV on Mn) on a slab", "program": "dft"}, "notes": ["The cut isn't flat, but goes round some atoms.", "The cut breaks 11.8 Ba–O (2.78 to 3.21 Å) and 8.8 Mn–O (2.16 Å) bonds per nm², for the two new faces together.", "With a U, the d or f electrons at a face may have several states, and no other was sought.", "The slab is bare and stoichiometric. A learned potential (PET-OMat) chose its cut and starting positions, from which r²SCAN+U relaxed it, with its middle held.", "The remaining notes are on the crystal's structure and ground state.", "In our tests on oxides of divalent Mn or Ni, the gap in r²SCAN with a U was mostly too narrow, by up to 1.8 eV.", "r²SCAN+U can choose the wrong magnetic order, or give one to a crystal that really has none."], "caution": "Some of these results are doubtful; see the notes after them.", "values": {"surface_energy_J_per_m2": null, "ionisation_energy_eV": null, "electron_affinity_eV": null}, "structure": {"cell": {"a": 5.103, "c": 17.265}, "sites": [["Ba", "3a", 0, 0, 0], ["Mn", "3b", 0, 0, 0.5], ["C", "6c", 0, 0, 0.2417], ["O", "18f", 0.0484, 0.4738, 0.9103]], "relaxed_in": "r²SCAN+U (U = 1.7 eV on Mn)", "starting_structure": "a calculated one from the Open Quantum Materials Database", "slab": {"atoms": 180, "thickness_A": 17.2, "surface_cell": {"a": 8.84, "b": 15.66, "gamma": 100.8}}}, "ground_state": {"method": "r²SCAN+U", "program": "dft", "energy_above_hull_meV_per_atom": 15, "magnetic_order": "antiferromagnetic"}, "notes_on_the_results": {"notes": ["More than 3.5 Å below the face, neighbouring atoms move 0.6 Å against each other as the slab relaxes, so it may no longer be a piece of this crystal. So its figures are unreliable, and none is given as a value."], "on_the_method": {"known_error": "None applies, since it gives no value."}}, "run_times": {"this_property": ["The learned potential PET-OMat, first guess at the structure, which DFT may not use (20 atoms): 9 s on 4 vCPUs (AMD EPYC).", "The learned potential PET-OMat, screening and relaxations of candidate slabs, 5 runs: from 7 s (at most 96 atoms) to 8.8 min (at most 200 atoms, 5 faces) on 16 vCPUs (Intel Xeon), summing to 21 min.", "r²SCAN+U relaxation in a fixed cell, 8 runs (spin-polarised, cell with vacuum): from 1.7 min (60 atoms, 6 k-points, 6 steps) to 13 min (180 atoms, 4 k-points, 10 steps) on 16 vCPUs (Intel Xeon), summing to 46 min.", "r²SCAN+U single point, 13 runs (spin-polarised): from 13 s (20 atoms, 56 k-points) to 6.7 min (180 atoms, 6 k-points, cell with vacuum) on 16 vCPUs (Intel Xeon), summing to 32 min.", "r²SCAN+U single point with band energies, 5 runs (spin-polarised): from 14 s (20 atoms, 30 k-points, bands at 1 k-point) to 23 min (180 atoms, 6 k-points, bands at 17 k-points, cell with vacuum) on 16 vCPUs (Intel Xeon), summing to 54 min.", "r²SCAN+U single point with band energies (20 atoms, 24 k-points, bands at 1 k-point, spin-polarised): 16 s on 4 vCPUs (Intel Xeon).", "HSE06 single point with band energies (20 atoms, 24 k-points, bands at 3 k-points, spin-polarised): 80 s on 16 vCPUs (Intel Xeon).", "HSE06 single point, 2 runs (4 k-points, spin-polarised, cell with vacuum): 4.6 min (60 atoms) and 6.4 min (80 atoms) on 16 vCPUs (Intel Xeon).", "Together these used 44 vCPU-hours.", "These runs were for 4 cuts of its faces together."]}}